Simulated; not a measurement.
{"formula": "Ag3MnCr8S16", "space_group": "R3m", "property": "relaxed structure and formation energy", "method": {"name": "r²SCAN", "program": "dft", "known_error": "On magnetic metals in our tests, it missed measured formation enthalpies by 0.08 eV per atom and volumes by 2% on average. Its competing phases and elements may have used one too. Put on one zero, their energies agreed within 0.13 meV per atom in nine of ten, but about one magnetic run in fifty ended in another state."}, "notes": ["A learned potential took the relaxation's first steps, and DFT finished it. No distortion of lower symmetry was looked for, except any that an order of spins or orbitals brings, so the crystal may be unstable against one.", "The hull is built from a list of measured and predicted phases of these elements, in the same method. Most of those were relaxed by a learned potential and then loosely by DFT, which in a few left the potential's cell as it was.", "In our tests the cohesive energies of 22 transition metals missed by 0.4 eV per atom on average, and a compound carries its elements' errors in proportion.", "The states at the Fermi level are averaged over about 0.1 eV.", "A label such as Ag1 counts that element's sites, in the structure's order.", "Our list of phases has no other structure of this formula, so none was compared.", "Without a U, r²SCAN can turn an insulating sulfide or selenide with moments into a metal, as r²SCAN did GaV₄S₈ in our tests, though most such metals had no gap in HSE06 either.", "r²SCAN can give a metal moments that are too large, or that the real one lacks, and can choose the wrong order."], "caution": "Some of these results are doubtful; see the notes after them.", "structure": {"cell": {"a": 7.167, "c": 35.087}, "sites": [["Ag", "3a", 0, 0, 0], ["Ag", "3a", 0, 0, 0.1252], ["Ag", "3a", 0, 0, 0.4996], ["Mn", "3a", 0, 0, 0.6245], ["Cr", "3a", 0, 0, 0.3134], ["Cr", "3a", 0, 0, 0.8118], ["Cr", "9b", 0.165, 0.835, 0.8954], ["Cr", "9b", 0.1659, 0.8341, 0.3955], ["S", "3a", 0, 0, 0.1951], ["S", "3a", 0, 0, 0.43], ["S", "3a", 0, 0, 0.6917], ["S", "3a", 0, 0, 0.9304], ["S", "9b", 0.1479, 0.8521, 0.7678], ["S", "9b", 0.1529, 0.8471, 0.2692], ["S", "9b", 0.1851, 0.8149, 0.023], ["S", "9b", 0.1857, 0.8143, 0.5228]], "relaxed_in": "r²SCAN", "before_relaxation": {"source": "a guess, made by putting other elements into another crystal's structure, and relaxing or resizing it with learned potentials", "space_group": "R3m", "cell": {"a": 7.165, "c": 35.029}, "sites": [["Ag", "3a", 0, 0, 0], ["Ag", "3a", 0, 0, 0.1254], ["Ag", "3a", 0, 0, 0.5002], ["Mn", "3a", 0, 0, 0.6245], ["Cr", "3a", 0, 0, 0.3137], ["Cr", "3a", 0, 0, 0.8119], ["Cr", "9b", 0.165, 0.835, 0.8957], ["Cr", "9b", 0.166, 0.834, 0.3956], ["S", "3a", 0, 0, 0.1951], ["S", "3a", 0, 0, 0.4304], ["S", "3a", 0, 0, 0.692], ["S", "3a", 0, 0, 0.9308], ["S", "9b", 0.1485, 0.8515, 0.768], ["S", "9b", 0.1526, 0.8474, 0.2695], ["S", "9b", 0.1847, 0.8153, 0.0231], ["S", "9b", 0.1855, 0.8145, 0.5229]]}}, "values": {"formation_energy_eV_per_atom": -0.874, "energy_above_hull_meV_per_atom": 2, "cohesive_energy_eV_per_atom": 3.98, "band_gap_eV": 0.0, "states_at_fermi_level_per_eV_per_atom": 0.34, "unenhanced_sommerfeld_coefficient_mJ_per_K2_per_mol_of_atoms": 0.8, "density_g_per_cm3": 4.17, "volume_Å3_per_atom": 18.58, "magnetic_order": "ferromagnetic", "kind_of_order_is_decided_in_this_method": true, "net_moment_μB_per_formula_unit": 26.02, "dimensions_of_bonding": 3, "is_polar": true, "nearest_neighbours_Å": {"Mn–S": 2.36, "Cr–S": 2.38, "Ag–S": 2.44}, "neighbours": {"Ag1, Ag2 and Ag3": "4 S at 2.44 to 2.45 Å [AgS₄ tetrahedron]", "Mn": "4 S (1 at 2.36 and 3 at 2.37 Å) [MnS₄ tetrahedron]", "Cr1, Cr2, Cr3 and Cr4": "6 S at 2.38 to 2.45 Å [CrS₆ octahedron, angles 83 to 97°]", "S1, S2, S4, S5, S7 and S8": "3 Cr at 2.38 to 2.40 Å and 1 Ag at 2.44 to 2.45 Å", "S3 and S6": "1 Mn at 2.36 to 2.37 Å and 3 Cr at 2.45 Å"}, "shortest_distances_of_other_pairs_Å": {"Cr–Cr": 3.54}, "lowest_mixture_of_other_formulas": [{"formula": "AgCrS2", "space_group": "R-3m", "share_of_atoms": 0.381, "formation_energy_eV_per_atom": -0.744, "structure_is_by_analogy": true}, {"formula": "AgMn3Cr8S16", "space_group": "R3m", "share_of_atoms": 0.333, "formation_energy_eV_per_atom": -1.031, "structure_is_by_analogy": true}, {"formula": "Cr2S3", "space_group": "R-3", "share_of_atoms": 0.238, "formation_energy_eV_per_atom": -1.044, "structure_is_from": "the Materials Project"}, {"formula": "S", "share_of_atoms": 0.048}], "energy_above_that_mixture_meV_per_atom": 2}, "notes_on_the_results": {"notes": ["Through its 4 S, each Ag shares corners with 12 Cr. Through its 4 S, Mn shares corners with 12 Cr. Through its 6 S, each Cr shares edges with 6 Cr, and corners with 3 to 6 Ag and 0 to 3 Mn.", "The formation energy is relative to fcc Ag, antiferromagnetic δ-Mn (lower in r²SCAN than its usual form), antiferromagnetic bcc Cr and orthorhombic S₈.", "The AgCrS₂ in the mixture lies 14 meV per atom below a measured form, which is in space group R3m (COD 1534298).", "The relaxed crystal is itself among the listed phases, one built by analogy with a form of Cu₃MnCr₈S₁₆.", "The Mn ions lie on a symmetry axis and, by a rough count from the net moment, may have their d level partly filled, and no run started from a Jahn–Teller distortion that alternates from ion to ion. So r²SCAN could have missed a gap that needs such a distortion, or an order of the orbitals or charges.", "Its Fermi level lies about 0.4 eV below a gap of about 1.1 eV, with 3 holes between them for every 28 atoms."]}, "run_times": {"relaxation_and_ground_state": ["The learned potential PET-OMat, first guess at the structure, which DFT may not use (28 atoms): 14 s on 4 vCPUs (AMD EPYC).", "r²SCAN single point (28 atoms, 25 k-points, spin-polarised): 48 s on 4 vCPUs (AMD EPYC).", "r²SCAN single point, 41 runs (spin-polarised): from 20 s (28 atoms, 108 k-points, light settings) to 74 s (28 atoms, 196 k-points) on 16 vCPUs, summing to 26 min.", "r²SCAN relaxation, 3 runs (28 atoms, 108 k-points, spin-polarised): from 56 s (4 steps) to 65 s (5 steps) on 16 vCPUs (AMD EPYC), summing to 3.0 min.", "r²SCAN single point with band energies, 2 runs (28 atoms, 196 k-points, spin-polarised): 49 s (bands at 3 k-points) and 1.8 min (bands at 68 k-points) on 16 vCPUs (AMD EPYC).", "Together these used 8.5 vCPU-hours."]}}